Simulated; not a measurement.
{"formula": "YSn2Se4", "space_group": "Cmcm", "property": "optical response and colour of a metal", "method": {"name": "r²SCAN+rVV10", "program": "dft", "known_error": "In our tests on 21 metals, its reflectance near 633 nm missed the measured one by 4 percentage points in the median, but by 19 to 28 in copper, TiN and AuAl₂, and in an earlier test by 38 in VN."}, "notes": ["The spectrum is that of independent particles, without local fields or spin–orbit coupling. The free electrons' damping isn't calculated, but taken as 0.1 eV. The transitions between bands are smeared by 0.1 eV, and their lifetimes, which would smooth peaks and dips, are left out.", "A reflectance is a flat surface's at normal incidence, and the colour is that of its mirror reflection in daylight. They and ε are means over polarisations. The film is free-standing and has that mean ε, and the sunlight is AM1.5G. The sphere is far smaller than the wavelength, and a value for a range is a mean over photon energy.", "The lowest plasmon is taken as the first energy at which ε₁ rises through zero with an ε₂ under 2, or under 5 if that zero is sharp. The strongest peak of energy loss can lie far higher. Over 8 eV ε₁ often grazes zero, so the plasmon can be many eV wide, and another zero could have counted. Its energy hasn't been tested against measurement."], "values": {"unscreened_plasma_energy_of_free_electrons_eV": 2.44, "least_unscreened_plasma_energy_over_polarisations_eV": 2.31, "polarisation_of_plasmon_and_onset": "along a", "lowest_plasmon_eV": 16.61, "interband_onset_eV": null, "reflectance_percent": {"450 nm": 43, "550 nm": 44, "633 nm": 37, "650 nm": 37}, "permittivity_at_633_nm": {"ε1": 15, "ε2": 6.8}, "interband_ε2": {"0.5 eV": 18, "0.75 eV": 8.4, "1 eV": 4.5, "1.25 eV": 2.3, "1.5 eV": 2.3, "2 eV": 6.7, "3 eV": 12, "5 eV": 8.2}, "colour_CIELAB": {"L*": 72, "a*": -7, "b*": -1, "C*": 7}, "sunlight_absorbed_by_an_opaque_piece_percent": 62, "daylight_through_a_10_nm_film_percent": 30, "width_of_hyperbolic_range_eV": 0.0, "absorption_of_a_small_sphere_in_water_um2_per_um3": {"400 to 700 nm": 9.0, "700 to 1350 nm": 3.5}, "mean_interband_ε2_from_800_to_2500_nm": 5.8}, "structure": {"cell": {"a": 3.952, "b": 13.531, "c": 13.739}, "sites": [["Y", "4c", 0, 0.1124, 0.25], ["Sn", "8f", 0, 0.3672, 0.0665], ["Se", "4a", 0, 0, 0], ["Se", "4c", 0, 0.4627, 0.25], ["Se", "8f", 0, 0.2841, 0.626]], "relaxed_in": "r²SCAN+rVV10", "starting_structure": "a calculated one from the Alexandria database"}, "ground_state": {"method": "r²SCAN+rVV10", "program": "dft", "energy_above_hull_meV_per_atom": 96, "magnetic_order": "none"}, "notes_on_the_results": {"notes": ["The free electrons' plasma energy is 2.44 eV (2.6 along a, 2.3 along b and 2.4 along c). The plasmon is given for light polarised along a, where the crystal conducts best. That polarisation's ε₁ first rises through zero at 0.93 eV, but with an ε₂ of 4.2 that is too damped to count as a plasmon. With such a loss a zero counts only if its width is under a fifth of its energy, and this one's width is 0.30 eV. The lowest zero that is sharp, or has little loss, is the plasmon at 16.61 eV.", "Up to 8 eV, the mean ε₂ of the transitions between bands has local peaks of 19 at 2.5 eV and 19 at 4.1 eV. For light polarised along a, the ε₂ of the transitions between bands is already over 1 at 0.3 eV, the lowest energy that is looked at, so no onset is given. A clear window, in which it stays under 1 just above the plasmon, is looked for only where the plasmon lies under 5 eV.", "At 633 nm, depending on the polarisation, it reflects 38% along a, 35% along b and 39% along c, a contrast of 4 points.", "Between 0.5 and 5 eV, a small sphere of it in water absorbs with its most prominent peak at 0.84 eV, where its cross-section for each volume is 10 μm² per μm³ and ε is −2.6 + 6.1i for the polarisation that absorbs most. By 5 eV that cross-section has risen further, to 65. The sphere's plasmon needs ε₁ near −3.5 and a small ε₂.", "From 4.13 eV to 4.38 eV, ε₁ is negative for one polarisation and positive for another, and that is the widest of several such stretches. But to count as hyperbolic it has to be larger in size than ε₂ in both, and no such range is 0.05 eV wide. Within that stretch it comes nearest at 4.18 eV, where ε is 1.4 + 18i along a, −2.9 + 22i along b and 2.0 + 14i along c."]}, "run_times": {"this_property": ["r²SCAN+rVV10 single point with independent-particle optics (14 atoms, 192 k-points, 215 bands, k·p interpolation between the k-points): 52 s on 16 vCPUs (AMD EPYC)."]}}